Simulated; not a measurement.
{"formula": "La4Mg7Si6", "space_group": "C2/m", "property": "relaxed structure and formation energy", "method": {"name": "r²SCAN", "program": "dft", "known_error": "On alloys and other crystals with few anions or none in our tests, it missed measured formation enthalpies by 0.05 eV per atom and volumes by 1.5% on average. Its competing phases and elements may have used any of our builds. Put on one zero, their energies agreed within 0.13 meV per atom in nine of ten, but about one magnetic run in fifty ended in another state."}, "notes": ["A learned potential took the relaxation's first steps, and DFT finished it. No distortion of lower symmetry was looked for, except any that an order of spins or orbitals brings, so the crystal may be unstable against one.", "The hull is built from a list of measured and predicted phases of these elements, in the same method. Most of those were relaxed by a learned potential and then loosely by DFT, which in a few left the potential's cell as it was.", "The states at the Fermi level are averaged over about 0.1 eV.", "A label such as La1 counts that element's sites, in the structure's order.", "The formation energy is relative to double hcp La, hcp Mg and diamond Si.", "Our list of phases has no other structure of this formula, so none was compared."], "caution": "Some of these results are doubtful; see the notes after them.", "values": {"formation_energy_eV_per_atom": -0.515, "energy_above_hull_meV_per_atom": 8, "cohesive_energy_eV_per_atom": 3.79, "band_gap_eV": 0.0, "states_at_fermi_level_per_eV_per_atom": 0.35, "unenhanced_sommerfeld_coefficient_mJ_per_K2_per_mol_of_atoms": 0.82, "density_g_per_cm3": 3.73, "volume_Å3_per_atom": 23.41, "magnetic_order": "ferromagnetic", "kind_of_order_is_decided_in_this_method": false, "net_moment_μB_per_formula_unit": 0.74, "dimensions_of_bonding": 3, "is_polar": false, "nearest_neighbours_Å": {"Mg–Si": 2.61, "La–Si": 3.13}, "neighbours": {"La1": "6 Si at 3.16 to 3.35 Å and 8 Mg at 3.56 to 3.76 Å", "La2": "5 Si (2 at 3.13, 2 at 3.22 and 1 at 3.23 Å), 7 Mg at 3.34 to 3.54 Å and 2 La at 3.84 Å [1 more Si at 3.85 Å]", "Mg1": "4 Si at 2.91 Å, 4 Mg at 3.02 Å and 4 La (2 at 3.39 and 2 at 3.63 Å)", "Mg2": "4 Si (2 at 2.61, 1 at 2.83 and 1 at 2.91 Å), 2 Mg at 3.27 Å and 3 La (2 at 3.34 and 1 at 3.56 Å)", "Mg3": "4 Si (3 at 2.75 and 1 at 2.80 Å), 3 Mg (2 at 3.02 and 1 at 3.05 Å) and 5 La (1 at 3.52, 2 at 3.54 and 2 at 3.70 Å)", "Mg4": "4 Si (1 at 2.69, 1 at 2.81 and 2 at 2.88 Å), 4 Mg (1 at 2.98, 1 at 3.05 and 2 at 3.27 Å) and 3 La (1 at 3.43 and 2 at 3.73 Å)", "Si1 and Si3": "5 Mg at 2.75 to 2.91 Å and 4 La at 3.13 to 3.35 Å", "Si2": "4 Mg (2 at 2.61, 1 at 2.69 and 1 at 2.81 Å) and 3 La (2 at 3.16 and 1 at 3.17 Å)"}, "shortest_distances_of_other_pairs_Å": {"Si–Si": 3.74}, "lowest_mixture_of_other_formulas": [{"formula": "LaMg2Si2", "space_group": "P4/mmm", "share_of_atoms": 0.588, "formation_energy_eV_per_atom": -0.527, "structure_is_from": "the Materials Project"}, {"formula": "La2MgSi2", "space_group": "P4/mbm", "share_of_atoms": 0.294, "formation_energy_eV_per_atom": -0.724, "structure_is_from": "the Materials Project"}, {"formula": "Mg", "share_of_atoms": 0.118}], "energy_above_that_mixture_meV_per_atom": 8}, "structure": {"cell": {"a": 16.803, "b": 4.447, "c": 12.591, "beta": 122.2}, "sites": [["La", "4i", 0.1301, 0, 0.3405], ["La", "4i", 0.2334, 0, 0.1111], ["Mg", "2a", 0, 0, 0], ["Mg", "4i", 0.1885, 0, 0.6565], ["Mg", "4i", 0.4416, 0, 0.1073], ["Mg", "4i", 0.4615, 0, 0.3625], ["Si", "4i", 0.1052, 0, 0.8087], ["Si", "4i", 0.352, 0, 0.4702], ["Si", "4i", 0.3808, 0, 0.8526]], "relaxed_in": "r²SCAN", "before_relaxation": {"source": "a guess, made by putting other elements into another crystal's structure, and relaxing or resizing it with learned potentials", "space_group": "C2/m", "cell": {"a": 16.779, "b": 4.453, "c": 12.603, "beta": 122.41}, "sites": [["La", "4i", 0.13, 0, 0.3402], ["La", "4i", 0.2342, 0, 0.1152], ["Mg", "2a", 0, 0, 0], ["Mg", "4i", 0.1859, 0, 0.6542], ["Mg", "4i", 0.442, 0, 0.1067], ["Mg", "4i", 0.4621, 0, 0.3619], ["Si", "4i", 0.1072, 0, 0.8135], ["Si", "4i", 0.352, 0, 0.469], ["Si", "4i", 0.3795, 0, 0.8511]]}}, "notes_on_the_results": {"notes": ["The relaxed crystal is itself among the listed phases, one built by analogy with a form of La₄Mg₇Ge₆.", "The magnetic order is undecided, since a rougher run with opposed spins, which are slight within the atomic spheres, ended near or below parallel spins and wasn't followed up. DFT often gives a metal weak moments that the real one lacks, so this one's may not be real."]}, "run_times": {"relaxation_and_ground_state": ["The learned potential PET-MAD, first guess at the structure, which DFT may not use (17 atoms): 9 s on 4 vCPUs (AMD EPYC).", "r²SCAN single point (17 atoms, 30 k-points, spin-polarised): 33 s on 4 vCPUs (AMD EPYC).", "r²SCAN single point, 14 runs: from 8 s (17 atoms, 108 k-points, light settings) to 40 s (34 atoms, 60 k-points, spin-polarised, light settings) on 16 vCPUs (AMD EPYC), summing to 4.7 min.", "r²SCAN relaxation (17 atoms, 108 k-points, spin-polarised, 5 steps): 56 s on 16 vCPUs (AMD EPYC).", "r²SCAN single point with band energies (17 atoms, 240 k-points, bands at 168 k-points, spin-polarised): 61 s on 16 vCPUs (AMD EPYC).", "Together these used 1.8 vCPU-hours."]}}